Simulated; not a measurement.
{"formula": "Co3TeO8", "space_group": "R-3m", "property": "phonon spectrum", "method": {"name": "harmonic phonons by finite displacements in r²SCAN+U+rVV10", "program": "The DFT code for the forces and phonopy 4.13 for the interpolation, with our own scripts for the force constants and sums", "known_error": "In our tests on crystals that r²SCAN makes magnetic metals, the highest optical frequency at Γ, without any longitudinal shift, was typically 4% from the measured one and at worst 19% (12 crystals), but it gave a stable ferromagnet (hcp Co) a large imaginary mode in two programs."}, "notes": ["The force constants are from frozen waves at 4 distinct wavevectors, on a superlattice that is at least 11 Å across. The softest waves were calculated again with more k-points.", "The electrons are smeared by 0.15 eV, which weakens any anomaly that comes from the Fermi surface.", "The sums over the modes are given whether or not the crystal survives to each temperature, and leave out anharmonicity, thermal expansion, the electrons' part and the spins' part.", "The k-points can move a metal's low modes far: in our tests a denser mesh raised one by half in one metal, and made a large imaginary one real in another.", "The spectrum is that of this magnetic state, and weak moments that the real metal lacks could hide an instability.", "An instability that the Fermi surface causes between the calculated wavevectors could be missed, as could a weak one to a uniform strain.", "The Debye temperature is that of a Debye spectrum with the same mean frequency, and can lie far from the usual one, which rests on the sound waves.", "The dispersion's lines are in the reciprocal axes of the conventional cell, and run from Γ up to the wave that doubles the primitive cell. A point with * is interpolated, which is least sure for the lowest branches, and can make a real mode imaginary.", "Wavevectors q are in the reciprocal axes of the conventional cell.", "The values leave out spin–orbit coupling.", "The remaining notes are on the crystal's structure and ground state.", "r²SCAN+U+rVV10 can choose the wrong magnetic order, or give one to a crystal that really has none."], "caution": "Some of these results are doubtful; see the notes after them.", "structure": {"cell": {"a": 5.757, "c": 13.259}, "sites": [["Co", "9d", 0.5, 0, 0.5], ["Te", "3b", 0, 0, 0.5], ["O", "6c", 0, 0, 0.231], ["O", "18h", 0.1651, 0.8349, 0.0928]], "relaxed_in": "r²SCAN+U+rVV10 (U = 2.3 eV on Co)", "starting_structure": "a calculated one from the Materials Project"}, "values": {"has_imaginary_modes": false, "highest_frequency_cm-1": 678, "optical_frequencies_at_gamma_cm-1": [150, 232, 232, 244, 244, 289, 322, 353, 353, 413, 413, 420, 453, 459, 459, 473, 496, 496, 539, 539, 546, 559, 559, 568, 578, 589, 589, 595, 595, 642, 664, 670, 670], "frequencies_at_zone_boundary_cm-1": {"q = (0, 0, 3/2)": [36, 36, 72, 163, 239, 239, 245, 245, 320, 324, 363, 363, 413, 413, 439, 462, 464, 464, 465, 489, 489, 535, 535, 539, 550, 562, 562, 583, 591, 591, 599, 599, 657, 664, 664, 671], "q = (1/2, 0, 1/2)": [86, 109, 137, 175, 187, 210, 230, 292, 293, 346, 358, 375, 439, 451, 471, 476, 495, 497, 500, 510, 519, 522, 523, 531, 537, 551, 554, 554, 571, 615, 619, 622, 638, 660, 664, 678], "q = (0, 1/2, 1)": [89, 119, 142, 179, 193, 218, 230, 290, 292, 350, 356, 380, 427, 445, 466, 476, 499, 501, 503, 517, 518, 520, 524, 524, 550, 557, 559, 561, 568, 599, 613, 615, 653, 662, 665, 666]}, "dispersion_cm-1": {"(ζ, 0, 0)": {"ζ = 0": [0, 0, 0, 150, 232, 232, 244, 244, 289, 322, 353, 353, 413, 413, 420, 453, 459, 459, 473, 496, 496, 539, 539, 546, 559, 559, 568, 578, 589, 589, 595, 595, 642, 664, 670, 670], "ζ = 3/4*": [59, 84, 144, 153, 208, 222, 231, 261, 320, 336, 371, 377, 421, 424, 459, 464, 467, 476, 483, 493, 506, 533, 536, 541, 547, 549, 561, 574, 576, 601, 606, 611, 654, 661, 663, 672], "ζ = 3/2": [89, 119, 142, 179, 193, 218, 230, 290, 292, 350, 356, 380, 427, 445, 466, 476, 499, 501, 503, 517, 518, 520, 524, 524, 550, 557, 559, 561, 568, 599, 613, 615, 653, 662, 665, 666]}, "(ζ, ζ, 0)": {"ζ = 0": [0, 0, 0, 150, 232, 232, 244, 244, 289, 322, 353, 353, 413, 413, 420, 453, 459, 459, 473, 496, 496, 539, 539, 546, 559, 559, 568, 578, 589, 589, 595, 595, 642, 664, 670, 670], "ζ = 1/3*": [92, 128, 132, 196, 198, 203, 233, 292, 293, 310, 378, 379, 464, 467, 479, 482, 486, 501, 503, 503, 507, 514, 518, 520, 548, 552, 563, 570, 584, 592, 604, 632, 639, 663, 663, 673], "ζ = 1/2": [89, 119, 142, 179, 193, 218, 230, 290, 292, 350, 356, 380, 427, 445, 466, 476, 499, 501, 503, 517, 518, 520, 524, 524, 550, 557, 559, 561, 568, 599, 613, 615, 653, 662, 665, 666]}, "(0, 0, ζ)": {"ζ = 0": [0, 0, 0, 150, 232, 232, 244, 244, 289, 322, 353, 353, 413, 413, 420, 453, 459, 459, 473, 496, 496, 539, 539, 546, 559, 559, 568, 578, 589, 589, 595, 595, 642, 664, 670, 670], "ζ = 3/4*": [24, 24, 51, 165, 236, 236, 244, 244, 304, 321, 358, 358, 413, 413, 428, 456, 462, 462, 470, 492, 492, 537, 537, 541, 561, 561, 562, 580, 590, 590, 597, 597, 653, 663, 668, 668], "ζ = 3/2": [36, 36, 72, 163, 239, 239, 245, 245, 320, 324, 363, 363, 413, 413, 439, 462, 464, 464, 465, 489, 489, 535, 535, 539, 550, 562, 562, 583, 591, 591, 599, 599, 657, 664, 664, 671]}}, "density_of_states": {"bin_width_cm-1": 40, "percent_of_modes": [0, 2, 2, 4, 4, 7, 3, 3, 3, 5, 3, 10, 13, 14, 9, 7, 10]}, "mean_frequency_cm-1": 442, "mean_frequency_by_element_cm-1": {"Co": 344, "Te": 240, "O": 504}, "debye_temperature_of_the_mean_frequency_K": 848, "widest_gap_cm-1": 20, "branch_groups": [{"branches": 12, "range_cm-1": [0, 383], "kinetic_energy_percent": {"Co": 48, "O": 30, "Te": 21}}, {"branches": 24, "range_cm-1": [403, 678], "kinetic_energy_percent": {"O": 85, "Co": 13}}], "zero_point_energy_meV_per_atom": 82.2, "vibrational_free_energy_meV_per_atom": {"50 K": 82, "100 K": 81, "200 K": 76, "298 K": 65, "600 K": -1, "1000 K": -143}, "vibrational_entropy_J_per_K_mol_atoms": {"50 K": 0.7, "100 K": 2.5, "200 K": 7.9, "298 K": 13.7, "600 K": 27.8, "1000 K": 39.7}, "isochoric_heat_capacity_J_per_K_mol_atoms": {"50 K": 1.4, "100 K": 4.4, "200 K": 11.9, "298 K": 17.0, "600 K": 22.5, "1000 K": 24.0}, "isochoric_specific_heat_at_298_K_J_per_g_K": 0.472, "mean_on_site_force_constant_N_per_m": {"Co": 498, "Te": 649, "O": 256}, "rms_displacement_along_one_axis_at_298_K_Å": {"Co": 0.069, "Te": 0.07, "O": 0.08}, "rms_displacement_along_one_axis_at_0_K_Å": {"Co": 0.034, "Te": 0.03, "O": 0.05}, "rms_displacement_by_axis_at_298_K_Å": {"Co": {"c": 0.087, "perpendicular to c": 0.058}, "Te": {"c": 0.093, "perpendicular to c": 0.056}, "O": {"c": 0.092, "perpendicular to c": 0.073}}}, "ground_state": {"method": "r²SCAN+U+rVV10", "program": "dft", "energy_above_hull_meV_per_atom": 144, "magnetic_order": "ferromagnetic"}, "notes_on_the_results": {"notes": ["The zone's boundary is listed only where a wave doubles the cell. The softest mode there has 41% of its kinetic energy on Co, 30% on Te and 29% on O, and moves the atoms mostly perpendicular to c.", "The displacements are rough, since they rest on long waves that slide layers, chains or molecules past one another.", "It's calculated as a metal, without LO–TO splitting, so if the real crystal has a gap, the top of each band of modes may be too low.", "The forces are those of its calculated ferromagnetic order at 0 K.", "The remaining notes are on the crystal's structure and ground state.", "Another structure of this formula, one from the Materials Project in space group P6_3mc, lies 48 meV per atom below the crystal.", "The crystal comes out as a metal with its U, which suits insulators: a U favours moments, and an order of charges or orbitals that would open a gap can be missed."]}, "run_times": {"this_property": ["r²SCAN+U+rVV10 single point, 48 runs (spin-polarised): from 8 s (12 atoms, 8×8×8 k-mesh) to 9.8 min (24 atoms, 784 k-points) on 16 vCPUs, summing to 2.3 h.", "phonopy, phonon spectrum and thermal properties from given force constants (12 atoms): 1 s on 4 vCPUs (AMD EPYC).", "phonopy, phonon density of states from given force constants (12 atoms): 1 s on 4 vCPUs (AMD EPYC).", "phonopy, phonon dispersion from given force constants (12 atoms): 1 s on 4 vCPUs (AMD EPYC).", "Together these used 36 vCPU-hours."]}}